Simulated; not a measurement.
{"material": "amorphous Al₆₁Y₃₉ oxide", "family": "amorphous high-κ oxides", "design": {"base": "Al", "second": "Y", "second_percent": 39, "third": null, "third_percent": 0, "fourth": null, "fourth_percent": 0, "nitrogen": 0}, "nominal_atomic_percent": {"Al": 24.4, "O": 60.0, "Y": 15.6}, "method": "One cell of this glass, which learned potentials quenched from the melt and DFT then relaxed. One cell's values scatter about the glass's. Springs kept the hot anions from pairing. So fast a quench leaves more disorder than a real glass has, and the composition may really crystallise or unmix. VASP then calculated the cells in r²SCAN+rVV10 at one k-point, without spin. A cell counts as relaxed if no force is over 0.15 eV/Å. A learned potential proposes how the ions follow a strain or a field, and directions in which it slides are pinned. That can leave one cell's modulus a fifth too high. The moduli are Voigt's averages, an upper bound. Neighbours are counted within 1.32 times the cation's usual distance to its three nearest anions, and their means are over the cations. The mean bond length averages each kind of bond's median. The formation energy is from the elements' crystals and molecules, whose runs had their own cutoff and k-meshes, with no correction. The electrons' responses are plain r²SCAN's. The spectrum is of independent electrons on a finer mesh, with the empty bands raised by HSE06's shift. Tauc's line is fitted where α is 30,000 to 200,000 per cm, and no gap is given where it ends well below the cells' lowest transitions. The index is at 633 nm, from ε∞ in a finite field, with that spectrum's dispersion.", "check_against_measurements": {"summary": "Against measurements on dense films and bulk glasses of oxides and oxynitrides, this method's mean error, and its root-mean-square error in a change, were: density 1% low and 5% (45 cases); Young's modulus 18% low and 21% (29 cases); index 1% high and 3% (34 cases); dielectric constant κ 3% low and 37% (76 cases); Tauc gap 13% low and 23% (31 cases, and 1 with no value). Over amorphous materials of all sorts, they were 1% high and 2% for 50 bond lengths, and 1% high and 13% for 53 coordination numbers. No formation energy or thermal conductivity was compared.", "properties": {"density": {"bar": "met", "least_change_taken_as_resolved": "12%"}, "Young's modulus": {"bar": "missed, with an error in a change of 21% (23% among films), against a bar of 11% and 64% for predicting no change", "least_change_taken_as_resolved": "26%"}, "refractive index": {"bar": "missed, with an error in a change of 4.1% among films, against a bar of 3.5% and 19% for predicting no change", "least_change_taken_as_resolved": "7%"}, "dielectric constant κ": {"bar": "missed, with an error in a change of 37% (45% among films), against a bar of 15% and 90% for predicting no change", "least_change_taken_as_resolved": "57%"}, "Tauc gap": {"bar": "missed, with an error in a change of 23%, against a bar of 9% and 39% for predicting no change", "least_change_taken_as_resolved": "26%"}, "mean bond length": {"bar": "missed, with an error in a change of 2.7% among films, against a bar of 2% and 22% for predicting no change", "least_change_taken_as_resolved": "4%"}, "mean coordination number": {"bar": "missed, with an error in a change of 13% (15% among films), against a bar of 10% and 69% for predicting no change", "least_change_taken_as_resolved": "17%"}}}, "atoms_in_the_cell": {"Al": 24, "O": 60, "Y": 16}, "density_g_per_cm3": 4.148, "youngs_modulus_gpa": 128.586, "mean_coordination": 5.4, "mean_bond_length_angstrom": 2.068, "formation_energy_ev_per_atom": -3.506, "static_dielectric_constant": 12.534, "refractive_index": 1.82, "tauc_gap_ev": 5.862, "bulk_modulus_gpa": 100.97, "shear_modulus_gpa": 49.927, "electronic_dielectric_constant": 3.245, "hse06_gap_between_levels_at_gamma_ev": 5.375, "failures": [], "structure_from_the_learned_potential": {"cubic_cell_side_angstrom": 10.668, "positions_angstrom": {"Al": [[1.092, 2.548, 6.283], [2.074, 5.281, 6.656], [1.713, 7.209, 9.149], [0.211, 6.936, 4.973], [5.415, 5.265, 6.795], [8.419, 6.932, 2.427], [2.618, 1.427, 4.436], [7.456, 1.77, 3.943], [1.982, 9.313, 3.616], [3.211, 0.91, 1.586], [9.843, 9.442, 3.535], [6.222, 4.702, 3.122], [3.507, 4.23, 1.923], [9.571, 8.019, 7.376], [7.153, 9.207, 8.119], [0.202, 5.208, 2.397], [8.738, 3.715, 9.187], [4.748, 7.475, 8.04], [1.169, 4.601, 9.714], [8.298, 3.611, 1.073], [8.732, 10.64, 10.358], [0.617, 9.935, 0.554], [5.541, 2.663, 5.582], [3.268, 1.071, 7.139]], "O": [[0.661, 4.277, 6.386], [8.21, 7.834, 8.454], [4.715, 7.824, 0.573], [1.721, 6.845, 5.873], [8.183, 3.292, 7.615], [10.227, 0.854, 0.119], [5.145, 2.247, 9.863], [0.444, 9.869, 2.352], [9.413, 6.926, 6.002], [2.06, 0.426, 0.373], [2.66, 0.266, 3.145], [4.137, 1.693, 5.232], [8.259, 5.086, 10.226], [10.588, 1.717, 7.28], [2.354, 0.041, 8.349], [6.624, 4.225, 1.456], [5.613, 8.314, 3.926], [3.74, 5.141, 6.051], [2.184, 5.451, 8.444], [2.575, 7.84, 2.95], [10.451, 3.734, 9.252], [2.541, 2.655, 7.504], [7.201, 9.368, 6.349], [6.249, 3.248, 4.091], [4.6, 10.655, 1.048], [3.087, 7.983, 8.285], [3.789, 2.504, 2.039], [0.477, 8.669, 4.515], [9.231, 0.279, 4.127], [0.243, 7.514, 8.336], [5.223, 7.213, 6.393], [8.065, 2.205, 2.273], [1.853, 8.56, 10.52], [1.257, 2.513, 4.384], [7.475, 7.401, 1.021], [3.164, 9.186, 5.104], [5.199, 5.804, 8.563], [7.983, 0.048, 8.647], [10.465, 5.531, 4.067], [6.832, 1.423, 5.775], [4.874, 0.446, 7.463], [2.157, 3.279, 10.228], [9.972, 6.593, 1.736], [7.497, 5.857, 3.452], [4.546, 5.284, 3.044], [9.955, 3.85, 1.735], [8.508, 8.348, 3.442], [9.755, 9.164, 10.599], [7.29, 10.549, 0.644], [1.014, 6.156, 10.48], [4.047, 5.036, 0.396], [5.376, 3.45, 7.152], [6.98, 5.351, 6.021], [6.281, 0.473, 3.336], [8.956, 2.654, 4.696], [5.619, 8.761, 8.813], [10.127, 9.559, 6.842], [1.955, 0.683, 5.909], [1.937, 4.998, 2.186], [7.952, 2.533, 10.284]], "Y": [[9.04, 4.462, 5.834], [3.912, 3.813, 9.065], [3.738, 9.749, 9.829], [6.544, 1.827, 8.308], [9.481, 7.054, 10.279], [10.22, 1.963, 2.964], [6.119, 1.704, 1.154], [7.22, 7.397, 5.21], [6.058, 6.016, 0.05], [1.644, 9.237, 6.748], [5.406, 10.237, 5.216], [2.811, 6.899, 1.128], [0.969, 1.68, 9.293], [6.13, 9.137, 1.875], [3.808, 7.001, 4.596], [8.986, 0.671, 6.356]]}}, "structure_relaxed_by_dft": {"cubic_cell_side_angstrom": 10.664, "positions_angstrom": {"Al": [[1.09, 2.55, 6.278], [2.07, 5.279, 6.663], [1.705, 7.209, 9.15], [0.208, 6.937, 4.98], [5.405, 5.26, 6.795], [8.425, 6.925, 2.43], [2.626, 1.439, 4.423], [7.483, 1.739, 3.94], [1.972, 9.313, 3.619], [3.204, 0.912, 1.59], [9.83, 9.444, 3.53], [6.235, 4.685, 3.127], [3.514, 4.231, 1.937], [9.564, 8.02, 7.378], [7.145, 9.208, 8.117], [0.207, 5.209, 2.397], [8.736, 3.715, 9.172], [4.742, 7.473, 8.044], [1.165, 4.606, 9.723], [8.302, 3.606, 1.066], [8.729, 10.651, 10.347], [0.614, 9.935, 0.552], [5.552, 2.661, 5.572], [3.272, 1.079, 7.125]], "O": [[0.66, 4.279, 6.379], [8.2, 7.833, 8.451], [4.716, 7.819, 0.57], [1.715, 6.847, 5.883], [8.174, 3.285, 7.6], [10.225, 0.863, 0.122], [5.145, 2.245, 9.868], [0.436, 9.877, 2.353], [9.405, 6.922, 6.008], [2.059, 0.428, 0.374], [2.652, 0.263, 3.145], [4.139, 1.695, 5.236], [8.251, 5.083, 10.217], [10.582, 1.717, 7.275], [2.359, 0.051, 8.343], [6.629, 4.216, 1.457], [5.607, 8.303, 3.928], [3.731, 5.141, 6.056], [2.176, 5.453, 8.449], [2.569, 7.838, 2.955], [10.449, 3.746, 9.235], [2.538, 2.66, 7.503], [7.2, 9.359, 6.349], [6.264, 3.218, 4.073], [4.594, 10.654, 1.056], [3.082, 7.979, 8.296], [3.787, 2.502, 2.057], [0.466, 8.667, 4.509], [9.19, 0.284, 4.109], [0.234, 7.51, 8.339], [5.22, 7.212, 6.397], [8.076, 2.191, 2.263], [1.844, 8.566, 10.515], [1.255, 2.518, 4.375], [7.48, 7.396, 1.025], [3.16, 9.185, 5.104], [5.196, 5.802, 8.564], [7.986, 0.049, 8.638], [10.458, 5.54, 4.063], [6.839, 1.413, 5.77], [4.875, 0.447, 7.453], [2.149, 3.278, 10.24], [9.978, 6.596, 1.736], [7.509, 5.846, 3.451], [4.56, 5.273, 3.055], [9.958, 3.849, 1.732], [8.498, 8.345, 3.44], [9.748, 9.171, 10.587], [7.283, 10.546, 0.632], [1.012, 6.16, 10.487], [4.051, 5.031, 0.406], [5.369, 3.443, 7.147], [6.953, 5.332, 5.988], [6.287, 0.458, 3.332], [8.973, 2.65, 4.687], [5.614, 8.763, 8.814], [10.129, 9.557, 6.838], [1.955, 0.695, 5.9], [1.943, 4.999, 2.189], [7.96, 2.529, 10.271]], "Y": [[9.032, 4.455, 5.825], [3.907, 3.812, 9.078], [3.739, 9.753, 9.827], [6.54, 1.827, 8.305], [9.467, 7.058, 10.277], [10.227, 1.955, 2.944], [6.116, 1.7, 1.171], [7.216, 7.389, 5.207], [6.055, 6.015, 0.054], [1.649, 9.24, 6.755], [5.402, 10.224, 5.209], [2.812, 6.907, 1.131], [0.97, 1.688, 9.284], [6.134, 9.133, 1.874], [3.812, 7.0, 4.595], [8.983, 0.67, 6.358]]}}, "run_times": ["melt and quench on the learned potential PET-MAD-S 1.6 (with VASP's single points, to correct its pressure), 6 runs (100 atoms): 3,763 to 6,530 s each on 4 vCPUs (AMD EPYC, Intel Xeon).", "r²SCAN+rVV10 relaxation in VASP, 6 runs (100 atoms): 234 to 1,142 s each on 16 vCPUs (AMD EPYC, Intel Xeon).", "r²SCAN response to a field in VASP, 4 runs (100 atoms): 1,456 to 3,495 s each on 16 vCPUs (AMD EPYC).", "r²SCAN+rVV10 force constants in VASP, 4 runs (100 atoms): 357 to 605 s each on 16 vCPUs (AMD EPYC, Intel Xeon).", "r²SCAN+rVV10 elastic constants in VASP, 6 runs (100 atoms): 627 to 1,098 s each on 16 vCPUs (AMD EPYC, Intel Xeon).", "HSE06 levels in VASP, 4 runs (100 atoms): 202 to 287 s each on 16 vCPUs (AMD EPYC).", "r²SCAN optical spectrum in VASP, 4 runs (100 atoms): 446 to 1,291 s each on 16 vCPUs (AMD EPYC)."]}